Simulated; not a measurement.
{"formula": "C14H24FeKN8", "space_group": "I4/m", "property": "magnetic ordering temperature, exchange couplings and magnons", "method": {"name": "r²SCAN+rVV10 fit to collinear orders' energies, with a classical Monte Carlo", "program": "The DFT code and UppASD 6.0.2", "known_error": "On insulators in our tests, it came within a quarter of the measured ordering temperature for 8 of 17, and was mostly too high."}, "notes": ["These values belong to the calculated collinear order, which may well not be the real one, and another order would have others.", "The couplings are from the energies of collinear orders, with the relaxed crystal held. 6 runs were made, in cells of up to 96 atoms. The k-meshes have 24 to 36 points. The order's distortion, which is averaged out of the structure, is left out of these runs too. It lowers the calculated order, so the model can understate that order's stability and its ordering temperature.", "The Curie–Weiss temperature is much rougher than an ordering temperature, and can have the wrong sign where couplings compete.", "With the same couplings, quantum spins S would have mean-field and Curie–Weiss temperatures (S + 1)/S times as large as these classical ones.", "For Cr, Mn, Fe and Ni, r²SCAN's couplings are about 1.2 to 2.2 times too strong (judging by Alaei et al., arXiv:2504.15764). Classical spins order too low, which partly hides that in the temperature.", "The remaining notes are on the crystal's structure and ground state.", "Without a U, the gap in r²SCAN+rVV10 of a compound with moments on an open d shell can be several times too narrow.", "r²SCAN+rVV10 can choose the wrong magnetic order, or give one to a crystal that really has none."], "caution": "Some of these results are doubtful; see the notes after them.", "structure": {"cell": {"a": 8.65, "c": 11.975}, "sites": [["K", "2a", 0, 0, 0], ["Fe", "2b", 0, 0, 0.5], ["C", "4e", 0, 0, 0.3386], ["C", "8h", 0.3206, 0.3683, 0], ["C", "16i", 0.0818, 0.614, 0.1779], ["N", "4d", 0, 0.5, 0.25], ["N", "4e", 0, 0, 0.2413], ["N", "8h", 0.214, 0.2855, 0], ["H", "16i", -0.0028, 0.6682, 0.1232], ["H", "16i", 0.0523, 0.3324, 0.3707], ["H", "16i", 0.1358, 0.7, 0.2314]], "relaxed_in": "r²SCAN+rVV10", "starting_structure": "a measured one from the Crystallography Open Database"}, "values": {"curie_temperature_K": null}, "ground_state": {"method": "r²SCAN+rVV10", "program": "dft", "energy_above_hull_meV_per_atom": 189, "magnetic_order": "ferromagnetic", "kind_of_order_is_decided_in_this_method": false}, "notes_on_the_results": {"notes": ["Those differ slightly, which adds to the error of any difference between the runs, and can by itself fail a check.", "The fit is too poor for any of the figures below to be given as a value. Such a misfit comes from couplings of more than two spins, from orbitals that are filled differently in different orders, or from longer couplings than could be fitted.", "They are fitted to E = −Σ J e·e over pairs of unit vectors, so a positive J favours parallel spins. There are 2 couplings, out to 8.6 Å, which take in those of longer bonds. Of the couplings, 1 is too small to tell from none, and taken as none. The fit misses the energies by 1.6 meV per spin, where those energies span 3.5 meV per spin. The spins are Fe 1.0 μB, by the orders' net moments.", "The chief couplings in meV, each with the first atom's number of such neighbours: Fe–Fe −0.35 (4 at 8.65 Å).", "All of one atom's couplings add up to: Fe −1.41 meV.", "Cooled in UppASD, the model ends in a spiral or canted state, 1.4 meV per spin below this order. In that state the Fe–Fe pairs at 8.65 Å that are parallel in this order have a mean cosine of −1.00. The gain is under twice what the fit misses its own energies by, so it doesn't show which state is really lower.", "In a classical Monte Carlo (UppASD) the cooled state orders at 2.3 K, against 5.4 K in mean field. That state isn't the collinear order that was calculated. In one direction its order has next to no stiffness, since its layers or chains are hardly coupled or since couplings cancel, and a lone layer or chain of such spins never quite orders. So the Monte Carlo's figure is only an estimate: the temperature at which the order spreads across the finite sample that was simulated, or across one of its layers. Whether and where the real crystal orders would depend on its anisotropy and on quantum fluctuations, which are left out. The Curie–Weiss temperature is −5.4 K for these classical spins.", "The remaining notes are on the crystal's structure and ground state.", "Its volume ends 6% smaller than in the measured structure from which it began.", "The magnetic order is undecided, since the lowest states are too close to rank with confidence. The spins lie 8.6 Å or more apart and hardly couple, so they would be paramagnetic at all but the lowest temperatures.", "A distortion to a lower symmetry shifts atoms by up to 0.05 Å, which is averaged out in the structure that is given."]}, "run_times": {"this_property": ["r²SCAN+rVV10 single point, 4 runs (96 atoms, spin-polarised): from 48 s (30 k-points) to 70 s (24 k-points) on 16 vCPUs (AMD EPYC), summing to 3.9 min.", "r²SCAN+rVV10 single point, 2 runs (96 atoms, 36 k-points, spin-polarised): 41 to 58 s each on 16 vCPUs (AMD EPYC).", "UppASD, classical Heisenberg Monte Carlo temperature scan with the model's ground state (1 spin and 2 couplings per cell, supercells of some thousands of spins): 57 s on 16 vCPUs (AMD EPYC).", "Together these used 1.7 vCPU-hours."]}}